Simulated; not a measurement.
{"formula": "Mg5CdO6", "space_group": "C2/m", "property": "large polarons", "method": {"name": "r²SCAN, by Fröhlich's model and Feynman's solution of it, from the band masses, the Born charges and the vibrations at Γ", "program": "dft", "known_error": "In our tests on six simple semiconductors and halides, the electrons' coupling lay within 20% of the value that follows from measurements in five (listed by Devreese, arXiv:cond-mat/0004497) and was half of it in CuCl (whose measured phonon we took from memory), and holes, edges of d or f bands and compounds of Pb, Bi or Po weren't tested."}, "notes": ["Masses are in electron masses, at the polar phonons' energy from each band edge, and α is the Fröhlich coupling. The model leaves out short-range forces, which can trap a carrier whatever its α.", "Here k is in the reciprocal vectors of the cell that is given.", "The remaining notes are on the crystal's structure and ground state.", "The gap in r²SCAN is typically 20 to 30% too narrow, by our tests."], "caution": "Some of these results are doubtful; see the notes after them.", "structure": {"cell": {"a": 5.284, "b": 9.145, "c": 5.275, "beta": 109.63}, "sites": [["Mg", "2a", 0, 0, 0], ["Mg", "4g", 0, 0.3331, 0], ["Mg", "4h", 0, 0.1675, 0.5], ["Cd", "2d", 0, 0.5, 0.5], ["O", "4i", 0.2371, 0, 0.7657], ["O", "8j", 0.2373, 0.1761, 0.2434]], "relaxed_in": "r²SCAN", "starting_structure": "a calculated one from the Alexandria database"}, "values": {"electron_frohlich_coupling": 1.71, "electron_polaron_binding_meV": 136, "electron_polaron_mass_m_e": 0.47, "hole_frohlich_coupling": 3.56, "hole_polaron_binding_meV": 289, "hole_polaron_mass_m_e": 3.6, "mean_longitudinal_polar_phonon_meV": 77}, "ground_state": {"method": "r²SCAN", "program": "dft", "energy_above_hull_meV_per_atom": 55, "magnetic_order": "none"}, "notes_on_the_results": {"notes": ["ε∞ is 3.35 and ε₀ is 12.6, and 1/ε∞ − 1/ε₀, as a mean over directions, is 0.219. The longitudinal polar modes that screen most lie between 58 and 85 meV.", "Electrons, at Γ: the conductivity mass is 0.34, and α uses ⟨√m⟩² = 0.34. Summed over the polar modes, α is 1.71, and with a mean phonon of 77 meV the length √(ħ/2mω) is 12.0 Å. The polaron is bound by 136 meV, and its mass is 0.47.", "Holes, at the zone-boundary point k = (0, 1, 0): the conductivity mass is 1.3, and α uses ⟨√m⟩² = 1.5. Summed over the polar modes, α is 3.56, and with a mean phonon of 77 meV the length √(ħ/2mω) is 5.8 Å. The polaron is bound by 289 meV, and its mass is 3.6. With the band's anisotropy, the coupling is taken to add to the polaron's mass as α = 4.32 would in a round band. By direction and band, the masses run from about 0.68 to 4.8 or more, so one mass stands for them only roughly. So heavy a carrier, with so short a length, may really be a small polaron, which this model doesn't describe."]}, "run_times": {"this_property": ["r²SCAN DFPT Γ-point phonons, permittivity and Born charges with their ground state (12 atoms, 100 k-points, further k-points of its own for the field's response): 24 s on 16 vCPUs (AMD EPYC).", "r²SCAN single point with band energies, 2 runs (12 atoms, 100 k-points, bands at 105 k-points): 14 to 15 s each on 4 vCPUs (AMD EPYC).", "Together these used 8.3 vCPU-minutes."]}}